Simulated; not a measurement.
{"formula": "FeSi", "space_group": "P2_1/c", "property": "band gap", "method": {"name": "HSE06, without phonons or spin–orbit coupling", "program": "dft", "known_error": "In our tests HSE06 closed several narrow gaps, of up to 0.3 eV, and an optical one of 0.75 eV. A zero can also be false where the real crystal has a lower symmetry."}, "notes": ["The remaining notes are on the crystal's structure and ground state.", "r²SCAN puts the magnetic metals Cr, Fe and Co too low in energy beside many of their compounds, so one that has been made can seem unstable, most of all where that element is among its competing phases.", "r²SCAN can give a metal moments that are too large, or that the real one lacks, and can choose the wrong order."], "caution": "The crystal's structure or ground state is in some doubt; see the notes after the results.", "values": {"band_gap_eV": 0.0}, "measured": ["Measured on FeSi (B20 cubic chiral, P213): band gap 0.06 eV (single crystal, electrical resistivity).", "Measured on FeSi (cubic, P213): band gap 0.06 eV (single crystal, electrical resistivity).", "Measured on FeSi (B20, P213): band gap 0.05 eV (at low temperature, approximate)."], "structure": {"cell": {"a": 4.382, "b": 4.363, "c": 5.254, "beta": 119.31}, "sites": [["Fe", "4e", 0.1782, 0.1444, 0.3885], ["Si", "4e", 0.3234, 0.6478, 0.597]], "relaxed_in": "r²SCAN", "starting_structure": "a calculated one from the Alexandria database"}, "ground_state": {"method": "r²SCAN", "program": "dft", "energy_above_hull_meV_per_atom": 45, "band_gap_eV": 0.0, "magnetic_order": "antiferromagnetic"}, "notes_on_the_results": {"notes": ["The remaining notes are on the crystal's structure and ground state.", "The crystal lies 45 meV per atom above another structure of this formula, one from the Materials Project in space group P2_13.", "Against the structure on which the magnetic orders were first compared, the lowest one's relaxation strains the crystal by up to 2.3% and shifts atoms by up to 0.06 Å."]}, "run_times": {"this_property": ["HSE06 single point with band energies (16 atoms, 80 k-points, bands at 11 k-points, spin-polarised): 62 s on 16 vCPUs (AMD EPYC).", "HSE06 single point (16 atoms, 80 k-points, spin-polarised): 33 s on 16 vCPUs (AMD EPYC).", "Together these used 25 vCPU-minutes."]}}